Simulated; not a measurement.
{"formula": "BaTi6O13", "space_group": "P-1", "property": "shifts of the vibrations at Γ with pressure", "method": {"name": "harmonic modes at Γ, from force constants by perturbation theory in r²SCAN, in cells with 2% less and more volume, with the shape and atoms relaxed", "program": "The DFT code, with our own scripts for the modes and their slopes", "known_error": "In our tests on 14 insulators without moments, half of 62 measured slopes, all under 10 cm⁻¹ per GPa, were met within 0.4, and nine in ten within 1.1."}, "notes": ["A Grüneisen parameter is −d ln ν/d ln V, and a slope is that times the frequency over the bulk modulus, both at zero pressure and 0 K.", "In our tests, two codes' Grüneisen parameters differed by up to 0.15 for lines above 170 cm⁻¹, and mostly by up to 0.4 for those from 90 to 150, and none under 90 was compared. For a line near 90 cm⁻¹ that pressure softens fast, they were −5.9 and −4.4.", "Polar modes are taken at their transverse frequencies.", "The cell's angles change too, so the axes' changes needn't add up to the volume's.", "The remaining notes are on the crystal's structure and ground state.", "In a wide-gap oxide of Ti, V, Nb, Ta, Mo or W, the gap in r²SCAN is typically 0 to 15% below the measured edge of absorption, by our tests."], "values": {"highest_mode_slope_cm-1_per_GPa": 3.5, "highest_mode_gruneisen_parameter": 0.56, "least_gruneisen_parameter_of_modes_from_50_cm-1": 0.42, "modes": [{"frequency_cm-1": 75, "symmetry": "Ag", "allowed_in": "Raman", "gruneisen_parameter": 4.4, "slope_cm-1_per_GPa": 2.4, "kinetic_energy_and_motion": "Ba 95%"}, {"frequency_cm-1": 78, "symmetry": "Au", "allowed_in": "infrared", "gruneisen_parameter": 4.1, "slope_cm-1_per_GPa": 2.3, "kinetic_energy_and_motion": "Ba 69%, Ti 20%"}, {"frequency_cm-1": 79, "symmetry": "Ag", "allowed_in": "Raman", "gruneisen_parameter": 3.3, "slope_cm-1_per_GPa": 1.9, "kinetic_energy_and_motion": "Ba 92%"}, {"frequency_cm-1": 81, "symmetry": "Au", "allowed_in": "infrared", "gruneisen_parameter": 4.3, "slope_cm-1_per_GPa": 2.5, "kinetic_energy_and_motion": "Ba 73%, Ti 17%"}, {"frequency_cm-1": 86, "symmetry": "Ag", "allowed_in": "Raman", "gruneisen_parameter": 3.0, "slope_cm-1_per_GPa": 1.9, "kinetic_energy_and_motion": "Ba 92%"}, {"frequency_cm-1": 101, "symmetry": "Au", "allowed_in": "infrared", "gruneisen_parameter": 3.5, "slope_cm-1_per_GPa": 2.6, "kinetic_energy_and_motion": "Ba 74%, Ti 15%"}, {"frequency_cm-1": 112, "symmetry": "Au", "allowed_in": "infrared", "gruneisen_parameter": 3.3, "slope_cm-1_per_GPa": 2.8, "kinetic_energy_and_motion": "Ti 81%, O 16%"}, {"frequency_cm-1": 115, "symmetry": "Ag", "allowed_in": "Raman", "gruneisen_parameter": 2.5, "slope_cm-1_per_GPa": 2.1, "kinetic_energy_and_motion": "Ti 84%"}, {"frequency_cm-1": 116, "symmetry": "Ag", "allowed_in": "Raman", "gruneisen_parameter": 1.9, "slope_cm-1_per_GPa": 1.6, "kinetic_energy_and_motion": "Ti 88%"}, {"frequency_cm-1": 130, "symmetry": "Ag", "allowed_in": "Raman", "gruneisen_parameter": 2.0, "slope_cm-1_per_GPa": 1.9, "kinetic_energy_and_motion": "Ti 78%, O 20%"}, {"frequency_cm-1": 140, "symmetry": "Au", "allowed_in": "infrared", "gruneisen_parameter": 2.6, "slope_cm-1_per_GPa": 2.7, "kinetic_energy_and_motion": "Ti 75%, O 21%"}, {"frequency_cm-1": 140, "symmetry": "Ag", "allowed_in": "Raman", "gruneisen_parameter": 1.6, "slope_cm-1_per_GPa": 1.7, "kinetic_energy_and_motion": "Ti 82%, O 16%"}, {"frequency_cm-1": 146, "symmetry": "Ag", "allowed_in": "Raman", "gruneisen_parameter": 1.9, "slope_cm-1_per_GPa": 2.0, "kinetic_energy_and_motion": "Ti 86%"}, {"frequency_cm-1": 155, "symmetry": "Au", "allowed_in": "infrared", "gruneisen_parameter": 1.3, "slope_cm-1_per_GPa": 1.4, "kinetic_energy_and_motion": "Ti 77%, O 21%"}, {"frequency_cm-1": 159, "symmetry": "Au", "allowed_in": "infrared", "gruneisen_parameter": 2.0, "slope_cm-1_per_GPa": 2.3, "kinetic_energy_and_motion": "Ti 77%, O 23%"}, {"frequency_cm-1": 173, "symmetry": "Au", "allowed_in": "infrared", "gruneisen_parameter": 0.86, "slope_cm-1_per_GPa": 1.1, "kinetic_energy_and_motion": "O 60%, Ti 38%"}, {"frequency_cm-1": 176, "symmetry": "Ag", "allowed_in": "Raman", "gruneisen_parameter": 1.89, "slope_cm-1_per_GPa": 2.4, "kinetic_energy_and_motion": "Ti 91%"}, {"frequency_cm-1": 180, "symmetry": "Ag", "allowed_in": "Raman", "gruneisen_parameter": 1.69, "slope_cm-1_per_GPa": 2.2, "kinetic_energy_and_motion": "Ti 55%, O 45%"}, {"frequency_cm-1": 185, "symmetry": "Au", "allowed_in": "infrared", "gruneisen_parameter": 1.26, "slope_cm-1_per_GPa": 1.7, "kinetic_energy_and_motion": "Ti 75%, O 24%"}, {"frequency_cm-1": 194, "symmetry": "Au", "allowed_in": "infrared", "gruneisen_parameter": 1.32, "slope_cm-1_per_GPa": 1.9, "kinetic_energy_and_motion": "Ti 73%, O 25%"}, {"frequency_cm-1": 199, "symmetry": "Ag", "allowed_in": "Raman", "gruneisen_parameter": 0.88, "slope_cm-1_per_GPa": 1.3, "kinetic_energy_and_motion": "Ti 71%, O 29%"}, {"frequency_cm-1": 206, "symmetry": "Au", "allowed_in": "infrared", "gruneisen_parameter": 0.99, "slope_cm-1_per_GPa": 1.5, "kinetic_energy_and_motion": "O 62%, Ti 37%"}, {"frequency_cm-1": 206, "symmetry": "Ag", "allowed_in": "Raman", "gruneisen_parameter": 1.18, "slope_cm-1_per_GPa": 1.8, "kinetic_energy_and_motion": "O 62%, Ti 38%"}, {"frequency_cm-1": 216, "symmetry": "Au", "allowed_in": "infrared", "gruneisen_parameter": 1.87, "slope_cm-1_per_GPa": 3.0, "kinetic_energy_and_motion": "Ti 57%, O 43%"}, {"frequency_cm-1": 217, "symmetry": "Ag", "allowed_in": "Raman", "gruneisen_parameter": 0.88, "slope_cm-1_per_GPa": 1.4, "kinetic_energy_and_motion": "Ti 52%, O 48%"}, {"frequency_cm-1": 221, "symmetry": "Ag", "allowed_in": "Raman", "gruneisen_parameter": 0.66, "slope_cm-1_per_GPa": 1.1, "kinetic_energy_and_motion": "Ti 55%, O 44%"}, {"frequency_cm-1": 224, "symmetry": "Au", "allowed_in": "infrared", "gruneisen_parameter": 1.72, "slope_cm-1_per_GPa": 2.8, "kinetic_energy_and_motion": "O 56%, Ti 44%"}, {"frequency_cm-1": 224, "symmetry": "Ag", "allowed_in": "Raman", "gruneisen_parameter": 1.17, "slope_cm-1_per_GPa": 1.9, "kinetic_energy_and_motion": "O 62%, Ti 37%"}, {"frequency_cm-1": 228, "symmetry": "Ag", "allowed_in": "Raman", "gruneisen_parameter": 1.2, "slope_cm-1_per_GPa": 2.0, "kinetic_energy_and_motion": "Ti 53%, O 46%"}, {"frequency_cm-1": 229, "symmetry": "Au", "allowed_in": "infrared", "gruneisen_parameter": 1.1, "slope_cm-1_per_GPa": 1.9, "kinetic_energy_and_motion": "Ti 51%, O 49%"}, {"frequency_cm-1": 246, "symmetry": "Au", "allowed_in": "infrared", "gruneisen_parameter": 1.37, "slope_cm-1_per_GPa": 2.5, "kinetic_energy_and_motion": "O 69%, Ti 30%"}, {"frequency_cm-1": 251, "symmetry": "Ag", "allowed_in": "Raman", "gruneisen_parameter": 1.24, "slope_cm-1_per_GPa": 2.3, "kinetic_energy_and_motion": "O 85%"}, {"frequency_cm-1": 258, "symmetry": "Ag", "allowed_in": "Raman", "gruneisen_parameter": 1.29, "slope_cm-1_per_GPa": 2.4, "kinetic_energy_and_motion": "O 67%, Ti 32%"}, {"frequency_cm-1": 261, "symmetry": "Ag", "allowed_in": "Raman", "gruneisen_parameter": 1.27, "slope_cm-1_per_GPa": 2.4, "kinetic_energy_and_motion": "O 72%, Ti 27%"}, {"frequency_cm-1": 262, "symmetry": "Au", "allowed_in": "infrared", "gruneisen_parameter": 0.9, "slope_cm-1_per_GPa": 1.7, "kinetic_energy_and_motion": "O 78%, Ti 22%"}, {"frequency_cm-1": 267, "symmetry": "Au", "allowed_in": "infrared", "gruneisen_parameter": 0.85, "slope_cm-1_per_GPa": 1.7, "kinetic_energy_and_motion": "O 80%, Ti 20%"}, {"frequency_cm-1": 270, "symmetry": "Au", "allowed_in": "infrared", "gruneisen_parameter": 1.23, "slope_cm-1_per_GPa": 2.4, "kinetic_energy_and_motion": "O 63%, Ti 37%"}, {"frequency_cm-1": 277, "symmetry": "Ag", "allowed_in": "Raman", "gruneisen_parameter": 0.71, "slope_cm-1_per_GPa": 1.4, "kinetic_energy_and_motion": "O 76%, Ti 24%"}, {"frequency_cm-1": 278, "symmetry": "Au", "allowed_in": "infrared", "gruneisen_parameter": 1.23, "slope_cm-1_per_GPa": 2.5, "kinetic_energy_and_motion": "O 76%, Ti 24%"}, {"frequency_cm-1": 280, "symmetry": "Ag", "allowed_in": "Raman", "gruneisen_parameter": 1.0, "slope_cm-1_per_GPa": 2.1, "kinetic_energy_and_motion": "O 78%, Ti 22%"}, {"frequency_cm-1": 282, "symmetry": "Au", "allowed_in": "infrared", "gruneisen_parameter": 1.29, "slope_cm-1_per_GPa": 2.7, "kinetic_energy_and_motion": "O 74%, Ti 26%"}, {"frequency_cm-1": 289, "symmetry": "Ag", "allowed_in": "Raman", "gruneisen_parameter": 0.98, "slope_cm-1_per_GPa": 2.1, "kinetic_energy_and_motion": "O 63%, Ti 36%"}, {"frequency_cm-1": 291, "symmetry": "Ag", "allowed_in": "Raman", "gruneisen_parameter": 1.35, "slope_cm-1_per_GPa": 2.9, "kinetic_energy_and_motion": "O 62%, Ti 38%"}, {"frequency_cm-1": 292, "symmetry": "Au", "allowed_in": "infrared", "gruneisen_parameter": 0.78, "slope_cm-1_per_GPa": 1.7, "kinetic_energy_and_motion": "O 74%, Ti 26%"}, {"frequency_cm-1": 298, "symmetry": "Ag", "allowed_in": "Raman", "gruneisen_parameter": 0.85, "slope_cm-1_per_GPa": 1.9, "kinetic_energy_and_motion": "O 67%, Ti 33%"}, {"frequency_cm-1": 311, "symmetry": "Ag", "allowed_in": "Raman", "gruneisen_parameter": 1.13, "slope_cm-1_per_GPa": 2.6, "kinetic_energy_and_motion": "O 84%, Ti 16%"}, {"frequency_cm-1": 312, "symmetry": "Au", "allowed_in": "infrared", "gruneisen_parameter": 0.95, "slope_cm-1_per_GPa": 2.2, "kinetic_energy_and_motion": "O 74%, Ti 26%"}, {"frequency_cm-1": 318, "symmetry": "Ag", "allowed_in": "Raman", "gruneisen_parameter": 0.89, "slope_cm-1_per_GPa": 2.1, "kinetic_energy_and_motion": "O 78%, Ti 22%"}, {"frequency_cm-1": 318, "symmetry": "Au", "allowed_in": "infrared", "gruneisen_parameter": 0.73, "slope_cm-1_per_GPa": 1.7, "kinetic_energy_and_motion": "O 75%, Ti 25%"}, {"frequency_cm-1": 319, "symmetry": "Au", "allowed_in": "infrared", "gruneisen_parameter": 0.94, "slope_cm-1_per_GPa": 2.2, "kinetic_energy_and_motion": "O 78%, Ti 22%"}, {"frequency_cm-1": 323, "symmetry": "Ag", "allowed_in": "Raman", "gruneisen_parameter": 1.22, "slope_cm-1_per_GPa": 2.9, "kinetic_energy_and_motion": "O 66%, Ti 34%"}, {"frequency_cm-1": 333, "symmetry": "Au", "allowed_in": "infrared", "gruneisen_parameter": 0.86, "slope_cm-1_per_GPa": 2.1, "kinetic_energy_and_motion": "O 69%, Ti 31%"}, {"frequency_cm-1": 334, "symmetry": "Au", "allowed_in": "infrared", "gruneisen_parameter": 1.24, "slope_cm-1_per_GPa": 3.0, "kinetic_energy_and_motion": "O 79%, Ti 21%"}, {"frequency_cm-1": 341, "symmetry": "Au", "allowed_in": "infrared", "gruneisen_parameter": 1.4, "slope_cm-1_per_GPa": 3.5, "kinetic_energy_and_motion": "O 83%, Ti 16%"}, {"frequency_cm-1": 345, "symmetry": "Ag", "allowed_in": "Raman", "gruneisen_parameter": 1.22, "slope_cm-1_per_GPa": 3.1, "kinetic_energy_and_motion": "O 63%, Ti 37%"}, {"frequency_cm-1": 348, "symmetry": "Ag", "allowed_in": "Raman", "gruneisen_parameter": 1.63, "slope_cm-1_per_GPa": 4.1, "kinetic_energy_and_motion": "O 88%"}, {"frequency_cm-1": 348, "symmetry": "Au", "allowed_in": "infrared", "gruneisen_parameter": 1.44, "slope_cm-1_per_GPa": 3.7, "kinetic_energy_and_motion": "O 83%, Ti 17%"}, {"frequency_cm-1": 359, "symmetry": "Au", "allowed_in": "infrared", "gruneisen_parameter": 1.19, "slope_cm-1_per_GPa": 3.1, "kinetic_energy_and_motion": "O 72%, Ti 28%"}, {"frequency_cm-1": 359, "symmetry": "Ag", "allowed_in": "Raman", "gruneisen_parameter": 1.27, "slope_cm-1_per_GPa": 3.3, "kinetic_energy_and_motion": "O 74%, Ti 26%"}, {"frequency_cm-1": 368, "symmetry": "Ag", "allowed_in": "Raman", "gruneisen_parameter": 1.25, "slope_cm-1_per_GPa": 3.4, "kinetic_energy_and_motion": "O 73%, Ti 27%"}, {"frequency_cm-1": 378, "symmetry": "Au", "allowed_in": "infrared", "gruneisen_parameter": 0.96, "slope_cm-1_per_GPa": 2.7, "kinetic_energy_and_motion": "O 58%, Ti 42%"}, {"frequency_cm-1": 380, "symmetry": "Au", "allowed_in": "infrared", "gruneisen_parameter": 1.24, "slope_cm-1_per_GPa": 3.4, "kinetic_energy_and_motion": "O 83%, Ti 17%"}, {"frequency_cm-1": 382, "symmetry": "Ag", "allowed_in": "Raman", "gruneisen_parameter": 1.19, "slope_cm-1_per_GPa": 3.3, "kinetic_energy_and_motion": "O 80%, Ti 20%"}, {"frequency_cm-1": 389, "symmetry": "Au", "allowed_in": "infrared", "gruneisen_parameter": 0.91, "slope_cm-1_per_GPa": 2.6, "kinetic_energy_and_motion": "O 65%, Ti 35%"}, {"frequency_cm-1": 397, "symmetry": "Au", "allowed_in": "infrared", "gruneisen_parameter": 1.32, "slope_cm-1_per_GPa": 3.8, "kinetic_energy_and_motion": "O 75%, Ti 25%; stretches Ti–O"}, {"frequency_cm-1": 399, "symmetry": "Ag", "allowed_in": "Raman", "gruneisen_parameter": 0.78, "slope_cm-1_per_GPa": 2.3, "kinetic_energy_and_motion": "O 92%"}, {"frequency_cm-1": 403, "symmetry": "Au", "allowed_in": "infrared", "gruneisen_parameter": 0.98, "slope_cm-1_per_GPa": 2.9, "kinetic_energy_and_motion": "O 68%, Ti 32%"}, {"frequency_cm-1": 406, "symmetry": "Ag", "allowed_in": "Raman", "gruneisen_parameter": 0.91, "slope_cm-1_per_GPa": 2.7, "kinetic_energy_and_motion": "O 76%, Ti 24%"}, {"frequency_cm-1": 414, "symmetry": "Ag", "allowed_in": "Raman", "gruneisen_parameter": 1.33, "slope_cm-1_per_GPa": 4.0, "kinetic_energy_and_motion": "O 80%, Ti 20%; stretches Ti–O"}, {"frequency_cm-1": 424, "symmetry": "Au", "allowed_in": "infrared", "gruneisen_parameter": 1.31, "slope_cm-1_per_GPa": 4.1, "kinetic_energy_and_motion": "O 79%, Ti 21%; stretches Ti–O"}, {"frequency_cm-1": 426, "symmetry": "Ag", "allowed_in": "Raman", "gruneisen_parameter": 1.42, "slope_cm-1_per_GPa": 4.4, "kinetic_energy_and_motion": "O 77%, Ti 23%; stretches Ti–O"}, {"frequency_cm-1": 429, "symmetry": "Au", "allowed_in": "infrared", "gruneisen_parameter": 1.19, "slope_cm-1_per_GPa": 3.7, "kinetic_energy_and_motion": "O 79%, Ti 21%"}, {"frequency_cm-1": 430, "symmetry": "Ag", "allowed_in": "Raman", "gruneisen_parameter": 0.87, "slope_cm-1_per_GPa": 2.8, "kinetic_energy_and_motion": "O 87%"}, {"frequency_cm-1": 439, "symmetry": "Ag", "allowed_in": "Raman", "gruneisen_parameter": 1.08, "slope_cm-1_per_GPa": 3.5, "kinetic_energy_and_motion": "O 89%"}, {"frequency_cm-1": 441, "symmetry": "Au", "allowed_in": "infrared", "gruneisen_parameter": 1.4, "slope_cm-1_per_GPa": 4.5, "kinetic_energy_and_motion": "O 84%, Ti 16%; stretches Ti–O"}, {"frequency_cm-1": 443, "symmetry": "Au", "allowed_in": "infrared", "gruneisen_parameter": 1.04, "slope_cm-1_per_GPa": 3.4, "kinetic_energy_and_motion": "O 84%, Ti 16%; stretches Ti–O"}, {"frequency_cm-1": 450, "symmetry": "Ag", "allowed_in": "Raman", "gruneisen_parameter": 0.73, "slope_cm-1_per_GPa": 2.4, "kinetic_energy_and_motion": "O 68%, Ti 32%"}, {"frequency_cm-1": 456, "symmetry": "Ag", "allowed_in": "Raman", "gruneisen_parameter": 1.33, "slope_cm-1_per_GPa": 4.4, "kinetic_energy_and_motion": "O 94%; stretches Ti–O"}, {"frequency_cm-1": 462, "symmetry": "Ag", "allowed_in": "Raman", "gruneisen_parameter": 0.99, "slope_cm-1_per_GPa": 3.3, "kinetic_energy_and_motion": "O 89%; stretches Ti–O"}, {"frequency_cm-1": 469, "symmetry": "Au", "allowed_in": "infrared", "gruneisen_parameter": 0.87, "slope_cm-1_per_GPa": 3.0, "kinetic_energy_and_motion": "O 93%"}, {"frequency_cm-1": 474, "symmetry": "Ag", "allowed_in": "Raman", "gruneisen_parameter": 0.87, "slope_cm-1_per_GPa": 3.0, "kinetic_energy_and_motion": "O 89%; stretches Ti–O"}, {"frequency_cm-1": 477, "symmetry": "Au", "allowed_in": "infrared", "gruneisen_parameter": 1.25, "slope_cm-1_per_GPa": 4.4, "kinetic_energy_and_motion": "O 78%, Ti 22%; stretches Ti–O"}, {"frequency_cm-1": 485, "symmetry": "Au", "allowed_in": "infrared", "gruneisen_parameter": 1.11, "slope_cm-1_per_GPa": 4.0, "kinetic_energy_and_motion": "O 78%, Ti 22%; stretches Ti–O"}, {"frequency_cm-1": 489, "symmetry": "Ag", "allowed_in": "Raman", "gruneisen_parameter": 0.51, "slope_cm-1_per_GPa": 1.8, "kinetic_energy_and_motion": "O 69%, Ti 31%"}, {"frequency_cm-1": 491, "symmetry": "Ag", "allowed_in": "Raman", "gruneisen_parameter": 0.71, "slope_cm-1_per_GPa": 2.5, "kinetic_energy_and_motion": "O 72%, Ti 28%"}, {"frequency_cm-1": 492, "symmetry": "Au", "allowed_in": "infrared", "gruneisen_parameter": 0.88, "slope_cm-1_per_GPa": 3.2, "kinetic_energy_and_motion": "O 80%, Ti 20%; stretches Ti–O"}, {"frequency_cm-1": 497, "symmetry": "Ag", "allowed_in": "Raman", "gruneisen_parameter": 0.63, "slope_cm-1_per_GPa": 2.3, "kinetic_energy_and_motion": "O 87%; stretches Ti–O"}, {"frequency_cm-1": 499, "symmetry": "Au", "allowed_in": "infrared", "gruneisen_parameter": 1.12, "slope_cm-1_per_GPa": 4.1, "kinetic_energy_and_motion": "O 90%; stretches Ti–O"}, {"frequency_cm-1": 513, "symmetry": "Ag", "allowed_in": "Raman", "gruneisen_parameter": 0.92, "slope_cm-1_per_GPa": 3.5, "kinetic_energy_and_motion": "O 73%, Ti 27%; stretches Ti–O"}, {"frequency_cm-1": 521, "symmetry": "Ag", "allowed_in": "Raman", "gruneisen_parameter": 0.64, "slope_cm-1_per_GPa": 2.4, "kinetic_energy_and_motion": "O 80%, Ti 20%; stretches Ti–O"}, {"frequency_cm-1": 522, "symmetry": "Au", "allowed_in": "infrared", "gruneisen_parameter": 0.96, "slope_cm-1_per_GPa": 3.6, "kinetic_energy_and_motion": "O 76%, Ti 24%; stretches Ti–O"}, {"frequency_cm-1": 525, "symmetry": "Au", "allowed_in": "infrared", "gruneisen_parameter": 0.63, "slope_cm-1_per_GPa": 2.4, "kinetic_energy_and_motion": "O 79%, Ti 21%; stretches Ti–O"}, {"frequency_cm-1": 530, "symmetry": "Ag", "allowed_in": "Raman", "gruneisen_parameter": 0.86, "slope_cm-1_per_GPa": 3.4, "kinetic_energy_and_motion": "O 74%, Ti 26%; stretches Ti–O"}, {"frequency_cm-1": 536, "symmetry": "Au", "allowed_in": "infrared", "gruneisen_parameter": 0.59, "slope_cm-1_per_GPa": 2.3, "kinetic_energy_and_motion": "O 72%, Ti 28%; stretches Ti–O"}, {"frequency_cm-1": 537, "symmetry": "Ag", "allowed_in": "Raman", "gruneisen_parameter": 1.03, "slope_cm-1_per_GPa": 4.1, "kinetic_energy_and_motion": "O 88%; stretches Ti–O"}, {"frequency_cm-1": 549, "symmetry": "Ag", "allowed_in": "Raman", "gruneisen_parameter": 1.0, "slope_cm-1_per_GPa": 4.0, "kinetic_energy_and_motion": "O 86%; stretches Ti–O"}, {"frequency_cm-1": 563, "symmetry": "Au", "allowed_in": "infrared", "gruneisen_parameter": 0.42, "slope_cm-1_per_GPa": 1.7, "kinetic_energy_and_motion": "O 70%, Ti 30%; stretches Ti–O"}, {"frequency_cm-1": 568, "symmetry": "Au", "allowed_in": "infrared", "gruneisen_parameter": 0.49, "slope_cm-1_per_GPa": 2.0, "kinetic_energy_and_motion": "O 83%, Ti 17%; stretches Ti–O"}, {"frequency_cm-1": 570, "symmetry": "Ag", "allowed_in": "Raman", "gruneisen_parameter": 0.87, "slope_cm-1_per_GPa": 3.6, "kinetic_energy_and_motion": "O 82%, Ti 18%; stretches Ti–O"}, {"frequency_cm-1": 581, "symmetry": "Au", "allowed_in": "infrared", "gruneisen_parameter": 0.56, "slope_cm-1_per_GPa": 2.4, "kinetic_energy_and_motion": "O 74%, Ti 26%; stretches Ti–O"}, {"frequency_cm-1": 585, "symmetry": "Ag", "allowed_in": "Raman", "gruneisen_parameter": 0.57, "slope_cm-1_per_GPa": 2.4, "kinetic_energy_and_motion": "O 86%; stretches Ti–O"}, {"frequency_cm-1": 588, "symmetry": "Au", "allowed_in": "infrared", "gruneisen_parameter": 0.84, "slope_cm-1_per_GPa": 3.6, "kinetic_energy_and_motion": "O 72%, Ti 28%; stretches Ti–O"}, {"frequency_cm-1": 607, "symmetry": "Au", "allowed_in": "infrared", "gruneisen_parameter": 0.66, "slope_cm-1_per_GPa": 3.0, "kinetic_energy_and_motion": "O 75%, Ti 24%; stretches Ti–O"}, {"frequency_cm-1": 608, "symmetry": "Ag", "allowed_in": "Raman", "gruneisen_parameter": 0.78, "slope_cm-1_per_GPa": 3.5, "kinetic_energy_and_motion": "O 77%, Ti 22%; stretches Ti–O"}, {"frequency_cm-1": 613, "symmetry": "Ag", "allowed_in": "Raman", "gruneisen_parameter": 0.55, "slope_cm-1_per_GPa": 2.5, "kinetic_energy_and_motion": "O 68%, Ti 32%; stretches Ti–O"}, {"frequency_cm-1": 626, "symmetry": "Ag", "allowed_in": "Raman", "gruneisen_parameter": 0.56, "slope_cm-1_per_GPa": 2.6, "kinetic_energy_and_motion": "O 75%, Ti 25%; stretches Ti–O"}, {"frequency_cm-1": 694, "symmetry": "Au", "allowed_in": "infrared", "gruneisen_parameter": 0.74, "slope_cm-1_per_GPa": 3.8, "kinetic_energy_and_motion": "O 97%; stretches Ti–O"}, {"frequency_cm-1": 710, "symmetry": "Au", "allowed_in": "infrared", "gruneisen_parameter": 0.64, "slope_cm-1_per_GPa": 3.3, "kinetic_energy_and_motion": "O 90%; stretches Ti–O"}, {"frequency_cm-1": 720, "symmetry": "Ag", "allowed_in": "Raman", "gruneisen_parameter": 0.7, "slope_cm-1_per_GPa": 3.7, "kinetic_energy_and_motion": "O 93%; stretches Ti–O"}, {"frequency_cm-1": 728, "symmetry": "Au", "allowed_in": "infrared", "gruneisen_parameter": 0.72, "slope_cm-1_per_GPa": 3.8, "kinetic_energy_and_motion": "O 89%; stretches Ti–O"}, {"frequency_cm-1": 737, "symmetry": "Ag", "allowed_in": "Raman", "gruneisen_parameter": 0.59, "slope_cm-1_per_GPa": 3.2, "kinetic_energy_and_motion": "O 88%; stretches Ti–O"}, {"frequency_cm-1": 754, "symmetry": "Au", "allowed_in": "infrared", "gruneisen_parameter": 0.48, "slope_cm-1_per_GPa": 2.7, "kinetic_energy_and_motion": "O 93%; stretches Ti–O"}, {"frequency_cm-1": 756, "symmetry": "Au", "allowed_in": "infrared", "gruneisen_parameter": 0.65, "slope_cm-1_per_GPa": 3.6, "kinetic_energy_and_motion": "O 91%; stretches Ti–O"}, {"frequency_cm-1": 766, "symmetry": "Ag", "allowed_in": "Raman", "gruneisen_parameter": 0.46, "slope_cm-1_per_GPa": 2.6, "kinetic_energy_and_motion": "O 86%; stretches Ti–O"}, {"frequency_cm-1": 796, "symmetry": "Ag", "allowed_in": "Raman", "gruneisen_parameter": 0.84, "slope_cm-1_per_GPa": 4.9, "kinetic_energy_and_motion": "O 90%; stretches Ti–O"}, {"frequency_cm-1": 829, "symmetry": "Ag", "allowed_in": "Raman", "gruneisen_parameter": 0.56, "slope_cm-1_per_GPa": 3.4, "kinetic_energy_and_motion": "O 87%; stretches Ti–O"}, {"frequency_cm-1": 848, "symmetry": "Au", "allowed_in": "infrared", "gruneisen_parameter": 0.56, "slope_cm-1_per_GPa": 3.5, "kinetic_energy_and_motion": "O 86%; stretches Ti–O"}], "bulk_modulus_GPa": 136, "percent_change_of_axes_for_1_percent_of_volume": {"a": 0.37, "b": 0.33, "c": 0.37}}, "structure": {"cell": {"a": 7.481, "b": 7.538, "c": 9.893, "alpha": 72.44, "beta": 74.54, "gamma": 60.98}, "sites": [["Ba", "2i", 0.1757, 0.0313, 0.1307], ["Ti", "2i", 0.0919, 0.1554, 0.503], ["Ti", "2i", 0.1813, 0.3715, 0.7517], ["Ti", "2i", 0.2548, 0.5079, 0.2793], ["Ti", "2i", 0.2908, 0.5411, 0.9809], ["Ti", "2i", 0.3692, 0.7247, 0.5028], ["Ti", "2i", 0.4218, 0.9164, 0.7682], ["O", "2i", 0.0472, 0.4147, 0.3743], ["O", "2i", 0.0628, 0.6754, 0.1405], ["O", "2i", 0.1017, 0.8739, 0.5995], ["O", "2i", 0.1302, 0.542, 0.8721], ["O", "2i", 0.1909, 0.7115, 0.3767], ["O", "2i", 0.2236, 0.1513, 0.6397], ["O", "2i", 0.2406, 0.8288, 0.8904], ["O", "2i", 0.3317, 0.9899, 0.3875], ["O", "2i", 0.3442, 0.2925, 0.1395], ["O", "2i", 0.3734, 0.1308, 0.853], ["O", "2i", 0.3818, 0.4457, 0.6092], ["O", "2i", 0.4446, 0.5828, 0.117], ["O", "2i", 0.4827, 0.2763, 0.3666]], "relaxed_in": "r²SCAN", "starting_structure": "a measured one from the Crystallography Open Database"}, "ground_state": {"method": "r²SCAN", "program": "dft", "energy_above_hull_meV_per_atom": 1, "magnetic_order": "none"}, "notes_on_the_results": {"notes": ["A separate calculation of its harmonic spectrum, by frozen waves, found no imaginary mode at its own wavevectors."]}, "run_times": {"this_property": ["r²SCAN relaxation in a fixed cell, 9 runs (40 atoms, 90 k-points): from 48 s (3 steps) to 2.1 min (6 steps) on 16 vCPUs (AMD EPYC), summing to 14 min.", "r²SCAN DFPT Γ-point phonons with their ground state, 3 runs (40 atoms, 3×3×3 k-mesh): 2.9 to 3.4 min each on 16 vCPUs (AMD EPYC), summing to 9.3 min.", "Together these used 6.2 vCPU-hours."]}}